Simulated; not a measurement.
{"material": "amorphous Zr₆₁Si₃₉ oxide", "nominal_atomic_percent": {"O": 66.67, "Si": 13.0, "Zr": 20.33}, "how_its_cells_were_made": "The learned potential PET-MAD-S 1.6 cooled 6 melts of about 100 atoms (starting temperature 4000 K) at 87 to 89 K/ps, with its pressure corrected to DFT's, to 45% of their starting temperature, and then to 300 K in a few ps. VASP, in r²SCAN+rVV10 without spin, then relaxed each glass's atoms and volume at 0 K. Springs kept the hot anions from pairing. So fast a quench leaves more disorder than a real glass has, and the composition may really crystallise or unmix.", "cell": "Number 5 of 6. One cell's values scatter about the glass's.", "atoms_in_the_cell": {"O": 66, "Si": 13, "Zr": 20}, "structure": {"method": "A learned potential's quench, last relaxed in r²SCAN+rVV10 by our DFT code.", "cubic_cell_side_angstrom": 10.955, "positions_angstrom": {"O": [[0.66, 10.83, 10.6], [2.33, 3.16, 7.29], [3.68, 9.57, 1.48], [6.7, 5.04, 6.85], [4.58, 3.93, 5.68], [9.36, 8.49, 8.34], [1.05, 5.32, 9.38], [8.16, 5.14, 2.02], [0.73, 5.92, 6.68], [8.59, 8.51, 0.02], [1.02, 1.14, 6.38], [6.65, 7.68, 8.63], [3.24, 8.33, 10.13], [0.73, 2.55, 9.63], [4.88, 7.21, 0.87], [10.81, 10.53, 8.05], [4.0, 5.22, 10.24], [2.67, 6.11, 1.39], [0.74, 3.41, 5.18], [0.12, 8.31, 10.13], [2.64, 4.38, 3.33], [1.97, 10.39, 4.3], [2.34, 1.19, 2.02], [7.23, 7.45, 1.8], [9.09, 6.23, 6.99], [4.35, 9.25, 4.25], [9.46, 5.74, 9.99], [2.53, 7.89, 5.66], [1.26, 6.63, 3.45], [3.93, 6.64, 3.79], [1.2, 3.24, 1.07], [8.47, 9.63, 3.17], [7.63, 10.19, 8.88], [5.79, 9.3, 10.72], [8.92, 1.09, 6.55], [7.76, 8.83, 6.01], [9.23, 3.2, 0.56], [5.1, 9.72, 8.28], [7.29, 1.99, 1.94], [8.5, 10.94, 0.55], [4.9, 4.85, 1.88], [2.77, 2.13, 4.6], [10.32, 9.31, 5.59], [3.15, 0.01, 9.85], [10.03, 6.39, 4.55], [10.26, 1.95, 2.92], [2.69, 10.19, 7.54], [10.07, 3.59, 7.5], [4.99, 3.71, 8.25], [1.21, 8.05, 7.79], [6.67, 2.47, 6.56], [6.03, 10.64, 2.4], [3.17, 6.08, 7.56], [3.47, 2.64, 10.02], [10.81, 5.72, 1.27], [5.14, 7.41, 6.02], [6.46, 4.0, 3.71], [10.52, 4.45, 3.28], [7.37, 1.16, 4.38], [7.35, 6.78, 4.52], [9.86, 7.48, 2.49], [4.56, 1.25, 8.04], [8.74, 3.29, 5.0], [9.27, 1.22, 9.38], [4.94, 1.58, 3.35], [6.16, 2.08, 10.06]], "Si": [[10.73, 6.12, 2.99], [5.74, 3.8, 6.78], [4.06, 7.85, 4.96], [6.48, 1.09, 3.03], [1.87, 2.49, 5.91], [6.37, 9.18, 9.13], [7.93, 2.03, 5.66], [1.99, 6.91, 6.89], [3.92, 10.79, 8.4], [2.63, 5.97, 2.99], [4.33, 8.64, 0.32], [4.12, 5.77, 0.75], [4.85, 2.37, 9.2]], "Zr": [[8.96, 8.16, 4.38], [1.24, 10.01, 6.03], [1.68, 9.34, 9.45], [2.8, 4.54, 8.76], [10.65, 1.82, 8.02], [6.96, 6.97, 6.75], [8.93, 9.99, 7.07], [7.46, 9.44, 1.54], [9.69, 9.94, 10.02], [10.9, 4.26, 10.76], [10.4, 6.77, 8.45], [1.1, 2.72, 3.07], [1.94, 1.47, 0.01], [8.78, 3.29, 2.82], [6.52, 5.9, 2.93], [8.0, 1.78, 10.81], [4.47, 3.51, 3.78], [8.98, 6.69, 0.79], [3.57, 10.74, 3.09], [10.15, 4.74, 5.8]]}}, "density": {"method": "The volume that VASP's r²SCAN+rVV10 gave after the learned potential's quench.", "known_error": "It was 4% from the measured density (root mean square) in 45 oxide glasses and dense films.", "g_per_cm3": 4.1}, "thermal_conductivity": {"method": "Calculated by the harmonic theory of Allen and Feldman, in r²SCAN+rVV10 without spin, by our plane-wave PAW DFT code. That relaxed the cell's atoms again at its volume, to 0.003 eV/Å, and found its force constants by perturbation theory, at 500 eV and Γ. They were interpolated to 4×4×4 wavevectors, with the long-ranged forces of the Born charges. A mode's diffusivity sums its couplings to the others by the heat flux, and we gave that sum's delta function a Gaussian's standard deviation of 1.3 meV, which is four spacings of the lower half of the modes. The modes have Bose–Einstein statistics, and the structure is frozen at every temperature. Anharmonicity, the long free paths of sound waves, any electrons' heat and a film's interfaces are left out.", "known_error": "It usually reads low, and it failed its check on films. For about 55 bulk oxide glasses at room temperature, it gave a median 0.8 of the measured value, and 0.65 to 1.1 for eight in ten. About a quarter of those were measured as diffusivities, which we multiplied by our own heat capacities. For 19 oxide and nitride films the median was 0.8 too, but that range was 0.5 to 1.6, and it predicted the changes between one laboratory's films no better than assuming none. In–Zn and In–Ga–Zn oxides read 0.45 to 0.75, and no oxide of Hf or Zr could be checked. Other temperatures are nearly unchecked, and the cold values can be much lower still, as Si₃N₄'s was at 100 K.", "at_300_k_w_per_m_k": 0.821, "along_x_y_and_z_at_300_k_w_per_m_k": [0.814, 0.795, 0.852], "by_temperature_w_per_m_k": {"100 K": 0.399, "150 K": 0.561, "200 K": 0.677, "250 K": 0.76, "300 K": 0.821, "400 K": 0.9, "500 K": 0.946, "600 K": 0.975}}, "dielectric_response": {"method": "Perturbation theory in r²SCAN+rVV10 by our DFT code, on a shifted 2×2×2 mesh, with the ions' part from the harmonic modes at Γ. One soft mode can dominate that part in a cell.", "known_error": "These weren't themselves checked against measurements. In 356 oxide cells both constants were a median 2% above those of a method in VASP, whose static constant erred by about 25% against measured oxides. That one was 1.6 to 1.8 times too high for five of nine films with much La or Zr, and only 0.4 to 0.6 of the four highest measured constants, those of Nb₂O₅, SrTa₂O₆, LaLuO₃ and a bismuth borate.", "electronic_dielectric_constant": 3.55, "static_dielectric_constant": 14.4, "mean_born_charges_e": {"O": -2.2, "Si": 3.56, "Zr": 4.94}}, "run_times": ["r²SCAN+rVV10 relaxation, perturbation theory with a field and Allen–Feldman sums in our DFT code (99 atoms): 448 s on 16 vCPUs (AMD EPYC)."]}